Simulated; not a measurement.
{"formula": "Cu3Zn2Al8", "space_group": "Cmmm", "property": "orbital make-up of the electronic states", "method": {"name": "r²SCAN, with Löwdin's projections of the states", "program": "our DFT code", "known_error": "In our tests on 61 crystals, our DFT code and VASP agreed within 0.05 eV on a centre and 1 point on a share nine times in ten, but another choice of orbitals often changes a share by 10 to 60% of itself, and typically moves a centre by 0.1 eV, or by 0.3 for an early metal's d and 0.7 for a metal's p."}, "notes": ["Our DFT code projects the states on free atoms' orbitals, made orthogonal by Löwdin's method, and our own script averages over energy, so counts and shares are approximate.", "A shell's centre is the mean energy of the middle 80% of its filled states, over all its element's atoms, and its marks are the means around their 10% and 90% points. Its count includes its share of the bonds, so a formally empty shell has one too.", "In our tests against measurement (in arXiv:1505.05245 and arXiv:2007.11150), r²SCAN put the d states of Zn and Cd 1.6 to 3.2 eV too high.", "Energies are from the Fermi level, and states are counted down to −12 eV, or −17 for Zn 3d and Al 3p. A shell may have gaps between its marks, so its centre is a mean and needn't be a level. Weight in a distant band can pull a mark far out, and the centre too.", "Densities of states are of both spins, and are converged to about 5%, except beside narrow peaks and in dips. Those at the Fermi level are averaged over about 0.1 eV, so beside a steep edge they take in its tail."], "caution": "Some of these results are doubtful; see the notes after them.", "structure": {"cell": {"a": 8.24, "b": 11.956, "c": 4.118}, "sites": [["Cu", "2a", 0, 0, 0], ["Cu", "4h", 0.2469, 0, 0.5], ["Zn", "4i", 0, 0.254, 0], ["Al", "4j", 0, 0.1293, 0.5], ["Al", "4j", 0, 0.3823, 0.5], ["Al", "8p", 0.2457, 0.3767, 0]], "relaxed_in": "r²SCAN", "starting_structure": "a calculated one from the Alexandria database"}, "values": {"filled_shells": {"Cu 3d": {"electrons_per_atom": 9.7, "centre_eV": -4.49, "lower_mark_eV": -5.5, "upper_mark_eV": -3.5}, "Zn 3d": {"electrons_per_atom": 9.9, "centre_eV": -8.54, "lower_mark_eV": -8.7, "upper_mark_eV": -8.2}, "Al 3p": {"electrons_per_atom": 2.4, "centre_eV": -4.17, "lower_mark_eV": -8.6, "upper_mark_eV": -1.0}}, "states_at_the_fermi_level_per_eV_per_atom": 0.27, "mean_states_per_eV_per_atom_in_ranges_from_the_fermi_level": {"−1.5 to 0 eV": 0.26, "−0.3 to 0 eV": 0.26, "0 to 0.3 eV": 0.26, "0 to 1.5 eV": 0.31}, "shares_at_the_fermi_level_percent": {"Al 3p": 47, "Cu 3d": 7, "Zn 3d": 1, "the rest": 45}, "states_at_the_fermi_level_per_eV_per_atom_of_its_element": {"Cu 3d": 0.08, "Zn 3d": 0.016, "Al 3p": 0.21}}, "ground_state": {"method": "r²SCAN", "program": "our DFT code", "energy_above_hull_meV_per_atom": 82, "magnetic_order": "none"}, "notes_on_the_results": {"notes": ["Within 1.5 eV of the Fermi level the density of states, per eV and atom and averaged over about 0.1 eV, is highest (0.37) at +1.30 eV. Within 1.5 eV of the Fermi level it is lowest (0.22) at −0.50 eV.", "The rest of the states lies in shells that aren't named, such as most elements' outer s, or in no orbital, as between the atoms. At the Fermi level it is so large that the named shells are a poor description. Most metals' empty p shells aren't projected on, so their neighbours' counts and shares take in part of that weight."]}, "run_times": {"this_property": ["Our DFT code, r²SCAN single point with density of states (13 atoms, 324 k-points, 1,600-point k-mesh for the density of states): 27 s on 16 vCPUs (AMD EPYC)."]}}